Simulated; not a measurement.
{"formula": "Mn3Nb(PO4)6", "space_group": "R3", "property": "magnetic ground state among collinear orders", "method": {"name": "r²SCAN+U (U = 1.7 eV on Mn)", "program": "dft", "known_error": "On oxides and halides with a U in our tests, it told rightly whether a magnet has a net moment or is an antiferromagnet in 158 of 184, missed measured ordered moments by 0.3 μB on average, and gave an order to 10 of 11 that really have none. Its competing phases and elements may have used one too. Put on one zero, their energies agreed within 0.13 meV per atom in nine of ten, but about one magnetic run in fifty ended in another state."}, "notes": ["The moments are spins alone, and a site's is that within a sphere whose radius is about 0.4 of its atom's shortest bond.", "A label such as Mn1 counts that element's sites, in the structure's order.", "The polarisation is averaged over about 0.1 eV."], "caution": "Some of these results are doubtful; see the notes after them.", "structure": {"cell": {"a": 8.211, "c": 21.699}, "sites": [["Mn", "3a", 0, 0, 0], ["Mn", "3a", 0, 0, 0.2115], ["Mn", "3a", 0, 0, 0.5069], ["Nb", "3a", 0, 0, 0.7205], ["P", "9b", 0.0046, 0.2909, 0.606], ["P", "9b", 0.0137, 0.7289, 0.1104], ["O", "9b", 0.018, 0.821, 0.0489], ["O", "9b", 0.0247, 0.1905, 0.9461], ["O", "9b", 0.0784, 0.2177, 0.2606], ["O", "9b", 0.0825, 0.218, 0.5551], ["O", "9b", 0.1432, 0.4722, 0.3334], ["O", "9b", 0.1497, 0.6887, 0.4374], ["O", "9b", 0.1946, 0.7383, 0.829], ["O", "9b", 0.2107, 0.763, 0.1231]], "relaxed_in": "r²SCAN+U (U = 1.7 eV on Mn)", "starting_structure": "a calculated one from the Alexandria database"}, "values": {"magnetic_order": "ferrimagnetic", "kind_of_order_is_decided_in_this_method": false, "net_moment_μB_per_formula_unit": 2.0, "magnetisation_T": 0.055, "site_moments_μB": {"Mn1": 2.57, "Mn2": -2.52, "Mn3": 2.65, "O1": -0.04, "O2": -0.06, "O3": -0.06, "O4": -0.05, "O7": -0.04, "O8": -0.04}, "spin_polarisation_at_fermi_level_percent": 94, "whole_band_gap_of_the_insulating_spin_eV": 2.5, "list_of_orders": [{"order": "the ground state's order (spins opposed in all of the Mn1–Mn2 pairs at 4.60 Å, all of the Mn2–Mn3 pairs at 4.80 Å and all of the Mn1–Mn2 pairs at 5.42 Å)", "energy_meV_per_magnetic_atom": -10.5}, {"order": "spins opposed in none of the Mn1–Mn2 pairs at 4.60 Å, all of the Mn2–Mn3 pairs at 4.80 Å and none of the Mn1–Mn2 pairs at 5.42 Å", "energy_meV_per_magnetic_atom": -9.4}, {"order": "spins opposed in all of the Mn1–Mn2 pairs at 4.60 Å, 2/3 of the Mn2–Mn3 pairs at 4.80 Å and 1/3 of the Mn1–Mn2 pairs at 5.42 Å", "energy_meV_per_magnetic_atom": -7.9}, {"order": "parallel spins", "energy_meV_per_magnetic_atom": 0}]}, "ground_state": {"method": "r²SCAN+U", "program": "dft", "energy_above_hull_meV_per_atom": 44}, "notes_on_the_results": {"notes": ["By their coarse meshes of k-points, the list's energies can be several meV off.", "The magnetic order is undecided, since the lowest states are too close to rank with confidence. One of them has a net moment of 4.0 μB per formula unit, and the values are for another. Spins are opposed in all of the Mn1–Mn2 pairs at 4.59 Å and in all of the Mn2–Mn3 pairs at 4.81 Å.", "This is the lowest state found from 26 collinear starts. The list's distances and energies, per Mn, are from rougher runs with fewer k-points, on the structure relaxed from parallel spins. With the two compared states relaxed and with the full k-points, this state lies 12.1 meV per Mn below parallel spins. The list leaves out further states, from −7.3 up.", "The electrons with a U may settle in several states, and this is the lowest that a search found in this cell.", "The ground state's Fermi level lies less than 0.1 eV below a gap of about 1.8 eV, with 1 hole between them for every 34 atoms. A functional without exact exchange, or a high symmetry, can spread out a carrier that the real crystal traps. It is a half-metal, with its gap in the minority spin. The polarisation's average reaches an edge of that gap, so the polarisation isn't a half-metal's 100% in the other spin, and the crystal may only be near one.", "The crystal comes out as a metal with its U, which suits insulators: a U favours moments, and an order of charges or orbitals that would open a gap can be missed."]}}